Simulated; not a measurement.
{"property": "capture of carriers at a defect's level", "host": "zinc-blende InP", "formula": "InP", "space_group": "F-43m", "defect": "Pd on a site of In", "symbol": "Pd_In", "level": "(0/-1)", "series": ["Capture at the levels of Pd_In in zinc-blende InP", "Capture at the (0/-1) level of Pd_In in zinc-blende InP, alone and with a neighbouring defect", "Capture at the (0/-1) level of defects on a site of In in zinc-blende InP", "Capture at the (0/-1) level of Pd on a cation's site, in several hosts"], "method": "Every value is calculated by DFT, and not measured, in our plane-wave PAW DFT code. Each is under its method's name: the screened hybrid HSE06; DD-r²SCAN, which is r²SCAN with a share of 1/ε∞ = 0.103 of unscreened exact exchange; the middle-range hybrid HISS; or plain r²SCAN, whose gap is too narrow. The cell has 216 sites, on r²SCAN's lattice, with one mean-value k-point and smooth cutoffs centred on 360 eV (HSE06 and HISS) and 390 eV (DD-r²SCAN and r²SCAN). Each charge's start came from a search of many sites, shapes and spins in r²SCAN and HSE06. HSE06 relaxed those starts. To find two states that a downhill path joins, one charge's structure is then given the other charge and relaxed. Each method relaxed both states at those spins, and followed each along the line through the minima, with closed shells kept unpolarised. Lower electronic states were searched for at both minima's structures, and not at the other points. The points take a looser SCF tolerance than the default, which moved a test's energy by under 0.2 meV. Where the carrier leaves its orbital on the defect, the difference of the two curves is extended as a straight line. Levels have Kumagai and Oba's correction (Phys. Rev. B 89, 195205), and count from that method's own band edges. The ions beyond the cell are added, as a second vibration that a point charge displaces, to the relaxation energies, Huang–Rhys factors, light, barriers and cross-sections. Cross-sections follow Alkauskas, Yan and Van de Walle (Phys. Rev. B 90, 075202), on each method's anharmonic curves. All take HSE06's electron–phonon coupling with the bands within 26 meV of the edge, uncorrected for the cell's charge, and a point charge's Sommerfeld factor at HSE06's harmonic mean mass. That analysis is by our own code. There is no spin–orbit coupling, dispersion term, vibrational entropy or narrowing of the gap by vibrations.", "lab_check": {"result": "This kind missed most of the marks that were set before it was compared with measurements. Only its levels passed. The figures are HSE06's, mostly for Si, Ge and GaN, and no gate oxide or silicon nitride was checked.", "levels": "Passed in HSE06 and DD-r²SCAN, and missed in the other two. 55 of 57 were found, and missed by 0.13 eV on average (10% of the gap), and by up to 0.67. DD-r²SCAN's missed by 0.13, HISS's by 0.18 and r²SCAN's by 0.28. Differences within a host missed by 0.14 eV, which is 90% of their mean size, though those over 0.2 eV had the right sign in 93% of pairs. The only three in oxides (Ga₂O₃ and ZnO) were all about 0.4 eV too shallow (34 to 71% of their depth). HSE06's gaps of GaN and AlN are 8% too narrow, and the other hybrids' 5 to 16% too wide. Oxides' gaps may be further off.", "relaxation_energies": "Missed. 20 were too large by 0.17 eV on average (53% of the measured mean), as an offset and not a factor, and the other hybrids' were larger still. In GaN about 0.07 eV of that comes from how the measured ones are defined. Changes within a host were good to 28%, and those over 0.1 eV had the right sign in 96% of pairs. Ten phonon energies were 37% too low, largely as they leave out the ions beyond the cell.", "light": "Missed. All 16 energies were too low, by 0.45 eV on average (17%; DD-r²SCAN's missed by 12% and HISS's by 11%) and by up to 1.3 in ZnO, though changes over 0.2 eV within a host all had the right sign. Ten widths in GaN were within 11% on average, but their order was unreliable.", "cross_sections": "Missed badly. 30 of 44 got a value. The 16 that release under three times their relaxation energy were off by a median factor of 10, and by up to 10⁵. The other 14 were off by a median factor of about 6,000, and by up to 10¹⁰ or more, nearly all too low, as were all 7 at attractive centres.", "barriers": "Missed. The cross-sections' own had a value for only 11, which missed by 0.02 eV on average, or as much as their size. Of the 16 classical barriers on the curves, 8 were under 0.1 eV, and the rest were 0.12 to 2.3 eV. So a high barrier or a small cross-section here doesn't show that the real capture is slow."}, "known_error": "A random sample, of 69 levels of 25 defects, was repeated in HSE06 in a cell about twice as large, at one k-point. In gaps over 2 eV the levels moved by 0.3% of the gap on average, the relaxation energies by 1.5% of their mean and the barriers by 5% of theirs. In narrower gaps those were 1.3%, 7% and 27%, the last mostly in a few cases. Cross-sections typically moved under twofold, but at worst by over 10⁵ (in Ge). By the later, fuller set of those repeats, about one in nine distances between the minima, and one in seven Huang–Rhys factors, moved by 10% or more. Searching 26 crossings in all coordinates changed their barriers by about 20% of their mean, and lowered 5 by over 0.1 eV. In a small cell, VASP's HSE06 repeated 172 sums of the two relaxation energies to 0.3% of their mean in the wider gaps, and to 0.5% in the narrower. In one more it ended in another electronic state, and was 55% higher. A barrier that rests on an extended curve is rough. Searching 47 defects again, with three times the random moves, found a state that was over 0.1 eV lower at 5 of their 154 stable charges (3%), all in oxides.", "definitions": "Q is the mass-weighted distance along the straight line from the higher charge's minimum (x = 0) to the lower's (x = 1). A charge's relaxation energy is its energy at the other's structure above its own minimum. Its phonon energy is from the cell's curvature along Q about that minimum, and its Huang–Rhys factor counts the phonons in its relaxation. A barrier on the curves is the least classical energy at which the two states meet, with the carrier at its band's edge. Tunnelling or a crossing off the line can make a real activation energy far lower, and a repulsive centre's field adds to it. Marcus's is (released − λ)²/4λ, for the mean relaxation energy λ, where the two are within twofold. A capture is inverted if it releases more than the final charge's relaxation energy. Light's energies are vertical ones, between the level and that band's edge. They're given where they lie in the gap and both charges keep the carrier on the defect, and don't show that it glows. A width is at half height, for a Gaussian. It takes one vibration along the line for all those in the cell, and so is narrower than they would give wherever soft and stiff ones both take part. A cross-section is for direct capture by many phonons alone, into one final structure, and is the coefficient over √(3kT/m), with the density-of-states mass. It leaves out capture through excited or hydrogen-like states, other vibrations, Auger capture and light, so a real one can be far larger. The carrier is taken to be in its band, though many oxides trap holes by themselves. A host's atom between the sites, with an empty site beside it, has sometimes just swung aside by about 1 Å, with its bonds whole. A small v is a vacancy.", "notes_with_values_in_HSE06_unless_they_name_another_method": ["Some of these results are doubtful; see the notes after them."], "band_gap_eV": {"HSE06": 1.35, "DD-r²SCAN": 1.48, "HISS": 1.73, "r²SCAN": 1.03}, "level_above_valence_band_eV": {"HSE06": 0.68, "DD-r²SCAN": 0.74, "HISS": 0.77, "r²SCAN": 0.54}, "distance_between_the_minima_u½Å": {"HSE06": 2.71, "DD-r²SCAN": 2.68, "HISS": 2.62, "r²SCAN": 2.61}, "longest_move_of_an_atom_Å": {"HSE06": 0.11, "DD-r²SCAN": 0.11, "HISS": 0.12, "r²SCAN": 0.1}, "part_of_each_relaxation_energy_from_ions_beyond_the_cell_eV": 0.03, "states": [{"charge": 0, "net_spin_μB": 3, "structure_in_HSE06": "One Pd lies on a 4-fold site of In, with 4 P at 2.40 Å.", "relaxation_energy_eV": {"HSE06": 0.17, "DD-r²SCAN": 0.16, "HISS": 0.18, "r²SCAN": 0.14}, "phonon_energy_meV": {"HSE06": 12, "DD-r²SCAN": 12, "HISS": 14, "r²SCAN": 12}, "Huang_Rhys_factor": {"HSE06": 12.0, "DD-r²SCAN": 11.0, "HISS": 12.0, "r²SCAN": 10.0}}, {"charge": -1, "net_spin_μB": 2, "structure_in_HSE06": "One Pd lies on a 4-fold site of In, with 4 P at 2.39 to 2.44 Å.", "relaxation_energy_eV": {"HSE06": 0.17, "DD-r²SCAN": 0.17, "HISS": 0.19, "r²SCAN": 0.15}, "phonon_energy_meV": {"HSE06": 13, "DD-r²SCAN": 13, "HISS": 14, "r²SCAN": 12}, "Huang_Rhys_factor": {"HSE06": 12.0, "DD-r²SCAN": 12.0, "HISS": 12.0, "r²SCAN": 10.0}}], "electron_capture": {"reaction": "Pd_In(0) + e⁻ → Pd_In(-1)", "centre": "neutral", "energy_released_eV": {"HSE06": 0.67, "DD-r²SCAN": 0.74, "HISS": 0.95, "r²SCAN": 0.49}, "barrier_rests_on_an_extended_curve_in": "HSE06, DD-r²SCAN, HISS and r²SCAN", "barrier_on_the_curves_eV": {"HSE06": 0.35, "DD-r²SCAN": 0.47, "HISS": 0.72, "r²SCAN": 0.2}, "Marcus's_barrier_eV": {"HSE06": 0.37, "DD-r²SCAN": 0.5, "HISS": 0.79, "r²SCAN": 0.2}, "emitted_light_eV": {"HSE06": 0.5, "DD-r²SCAN": 0.57, "HISS": 0.76, "r²SCAN": 0.34}, "its_width_at_0_K_eV": {"HSE06": 0.13, "DD-r²SCAN": 0.13, "HISS": 0.14, "r²SCAN": 0.12}, "absorbed_light_that_frees_the_carrier_eV": {"HSE06": 0.84, "DD-r²SCAN": 0.9, "HISS": 1.14, "r²SCAN": 0.63}, "doubts_on_the_cross_section": "In HSE06 the capture releases over three times its relaxation energy, where one vibration gives far too little, and other routes usually take over.", "direct_multiphonon_cross_section_at_300_K_cm²": {"HSE06": 9e-22, "DD-r²SCAN": 4e-23, "HISS": "under 1e-24", "r²SCAN": 7.8e-20}, "in_HSE06": {"coupling_eV_per_u½Å": 0.0006, "coupling_taken_at": "Pd_In(-1)", "Sommerfeld_factor_at_300_K": 1.0, "coefficient_at_300_K_cm³_per_s": 3.7e-14, "cross_section_cm²": {"150 K": 8.9e-24, "450 K": 1.3e-20}, "its_activation_energy_near_300_K_eV": 0.18}}, "hole_capture": {"reaction": "Pd_In(-1) + h⁺ → Pd_In(0)", "centre": "attractive", "energy_released_eV": {"HSE06": 0.68, "DD-r²SCAN": 0.74, "HISS": 0.77, "r²SCAN": 0.54}, "barrier_rests_on_an_extended_curve_in": "r²SCAN", "barrier_on_the_curves_eV": {"HSE06": 0.51, "DD-r²SCAN": 0.7, "HISS": 0.63, "r²SCAN": 0.35}, "Marcus's_barrier_eV": {"HSE06": 0.38, "DD-r²SCAN": 0.51, "HISS": 0.46, "r²SCAN": 0.27}, "emitted_light_eV": {"HSE06": 0.51, "DD-r²SCAN": 0.58, "HISS": 0.59, "r²SCAN": 0.4}, "its_width_at_0_K_eV": {"HSE06": 0.13, "DD-r²SCAN": 0.12, "HISS": 0.13, "r²SCAN": 0.12}, "absorbed_light_that_frees_the_carrier_eV": {"HSE06": 0.85, "DD-r²SCAN": 0.91, "HISS": 0.97, "r²SCAN": 0.69}, "doubts_on_the_cross_section": "In HSE06 the capture releases over three times its relaxation energy, where one vibration gives far too little, and other routes usually take over. An attractive centre often captures much faster through its hydrogen-like states.", "direct_multiphonon_cross_section_at_300_K_cm²": {"HSE06": 4.9e-19, "DD-r²SCAN": 1.3e-20, "HISS": 2.8e-20, "r²SCAN": 2.1e-17}, "its_range_among_the_hybrids_in_decades": 1.6, "in_HSE06": {"coupling_eV_per_u½Å": 0.013, "coupling_taken_at": "Pd_In(0)", "Sommerfeld_factor_at_300_K": 5.4, "coefficient_at_300_K_cm³_per_s": 6.9e-12, "cross_section_cm²": {"150 K": 9.4e-21, "450 K": 6.9e-18}, "its_activation_energy_near_300_K_eV": 0.17}}, "agreement_between_methods": {"the_level_lies": {"in the gap's upper half": "HSE06, DD-r²SCAN and r²SCAN", "in the gap's lower half": "HISS"}, "the_lower_barrier_on_the_curves_is": {"the electron's": "HSE06, DD-r²SCAN and r²SCAN", "the hole's": "HISS"}, "the_electron's_capture_is": {"inverted": "HSE06, DD-r²SCAN, HISS and r²SCAN"}, "the_hole's_capture_is": {"inverted": "HSE06, DD-r²SCAN, HISS and r²SCAN"}, "range_of_λ_among_the_hybrids_as_percent_of_its_mean": 12}, "atoms_in_HSE06": {"orbital_that_takes_the_carrier": "By Löwdin's projections at x = 0.5 and one k-point, which can make like atoms differ, it has 30% on P1 (mostly p) and 27% on Pd1 (mostly d), and 6% on the half of the atoms that is furthest from the defect.", "bonds_and_near_distances_that_change_most_Å_from_0_to_-1": ["In4–P1 2.575 → 2.521", "In3–P1 2.575 → 2.522", "In5–P1 2.575 → 2.523", "P1–Pd1 2.399 → 2.436", "In1–P3 2.573 → 2.537", "In2–P4 2.573 → 2.538"], "columns": "atom | place at x = 0, in Å from the defect's middle | move to x = 1, in Å | moments at x = 0 and 1, in μB | Bader charges likewise", "nearest_atoms": ["Pd1 | 0.00 0.00 0.00 | -0.04 0.04 -0.05 | 0.94 0.76 | 0.03 0.01", "P1 | -1.39 1.39 -1.39 | -0.07 0.06 -0.06 | 0.28 0.04 | -0.74 -0.87", "P2 | -1.40 -1.38 1.38 | 0.08 0.00 0.00 | 0.28 0.21 | -0.74 -0.74", "P3 | 1.38 -1.38 -1.40 | 0.01 -0.01 0.08 | 0.28 0.20 | -0.74 -0.74", "P4 | 1.38 1.40 1.38 | 0.01 -0.08 0.01 | 0.28 0.21 | -0.74 -0.74", "In1 | 2.92 -2.92 -0.01 | 0.01 -0.01 0.00 | 0.03 0.01 | 0.97 0.97", "In2 | 2.92 0.01 2.92 | 0.01 0.00 0.01 | 0.03 0.01 | 0.97 0.97", "In3 | -2.92 0.00 -2.92 | -0.02 0.06 -0.02 | 0.03 0.01 | 0.97 0.97", "In4 | -2.92 2.92 0.00 | -0.02 0.02 -0.06 | 0.03 0.01 | 0.97 0.97", "In5 | 0.00 2.92 -2.92 | -0.06 0.02 -0.01 | 0.03 0.01 | 0.97 0.97"]}, "curves_in_HSE06": {"columns": "x | Q in u½Å | the cell's energy in eV above its own minimum, of Pd_In(0) | of Pd_In(-1). Brackets mark a point that the curve leaves out, as one charge's electrons are changing their state there or before it, and a dash one that wasn't obtained.", "points": ["-4.50 | -12.20 | 2.579 | –", "-3.25 | -8.82 | 1.388 | –", "-2.11 | -5.71 | 0.594 | –", "-1.01 | -2.74 | 0.139 | (0.375)", "0.00 | 0.00 | 0.000 | 0.145", "0.25 | 0.68 | 0.009 | 0.082", "0.50 | 1.36 | 0.035 | 0.037", "0.75 | 2.03 | 0.078 | 0.009", "1.00 | 2.71 | 0.138 | 0.000", "1.97 | 5.36 | 0.537 | 0.144", "2.98 | 8.08 | 1.220 | 0.607", "3.99 | 10.81 | (2.062) | 1.405", "5.04 | 13.67 | – | 2.603"]}, "host_crystal": {"primitive_cell_Å": ["2.9534 -2.9534 0.0000", "-2.9534 0.0000 -2.9533", "2.9534 2.9534 0.0000"], "supercell_matrix": [[-3, -6, -3], [-3, 0, 3], [-3, 0, -3]], "nearest_image_Å": 17.7, "means_over_directions_in_r²SCAN": {"optical_permittivity": 9.74, "static_permittivity": 12.7, "mean_longitudinal_optical_phonon_meV": 42}, "masses_of_one_band_and_valley_in_HSE06": {"electron": {"density_of_states": 0.081, "harmonic_mean": 0.081}, "hole": {"density_of_states": 0.68, "harmonic_mean": 0.17}}}, "notes_on_the_results": {"notes_with_values_in_HSE06_unless_they_name_another_method": ["In the search for starts Pd_In(-1) had another spin within 0.1 eV, so its spin is undecided.", "In this host bonds that should be equal can come out slightly unequal. "]}, "run_times": ["HSE06 relaxation and search for lower electronic states in our DFT code, 3 runs (216 atoms): 46 to 55 s each on one H100.", "HSE06 in our DFT code: both charges' relaxations, the points of both curves, and the searches for lower electronic states (216 atoms): 608 s on one H100.", "HSE06 relaxation of the perfect supercell, and band edges in the primitive cell, in our DFT code (216 atoms): 14 s on one H100.", "HSE06 electron–phonon couplings with the band edges in our DFT code (216 atoms): 388 s on one H100.", "DD-r²SCAN in our DFT code: both charges' relaxations, the points of both curves, and the searches for lower electronic states (216 atoms): 563 s on one H100.", "DD-r²SCAN relaxation of the perfect supercell, and band edges in the primitive cell, in our DFT code (216 atoms): 18 s on one H100.", "HISS in our DFT code: both charges' relaxations, the points of both curves, and the searches for lower electronic states (216 atoms): 622 s on one H100.", "HISS relaxation of the perfect supercell, and band edges in the primitive cell, in our DFT code (216 atoms): 27 s on one H100.", "r²SCAN in our DFT code: both charges' relaxations, the points of both curves, and the searches for lower electronic states (216 atoms): 2,918 s on 32 vCPUs (AMD EPYC 9755).", "r²SCAN relaxation of the perfect supercell, and band edges in the primitive cell, in our DFT code (216 atoms): 38 s on 32 vCPUs (AMD EPYC)."]}